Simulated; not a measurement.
{"series": "Responses to fields and strains: HfO2 with 2n Eu on cation sites and n anion vacancies, in a cell of 32 formula units, stress-free", "what_changes": "the number n", "about": "These values are gathered from the members' own records, and the series may have further members that aren't given here. A pair of members is compared in the methods that have both. The methods disagree on it if two put it in opposite orders, each by more than any stated margin, and it's otherwise too close to tell if one is within that margin. Signs are counted likewise. A percentage is null where the mean size is within the margin. Agreement between methods doesn't show that they're right.", "quantities": [{"quantity": "the polar phase's mean static permittivity", "methods_and_checks": ["DFT, for one domain at 0 K, from structures that the learned potential PET-MAD proposed. Each functional has its own relaxations. Against measurements, the static permittivity of stress-free cells in r²SCAN+rVV10 had errors of −31 to +145% (8 values) in HfO2 and its alloys and −11 to +27% (6 values) in ZrO2 and its alloys."], "members": [{"member": "n = 0 (Hf32O64)", "r²SCAN+rVV10": 20.9, "r²SCAN": 21.6, "PBEsol": 22.3, "LDA": 21.1, "HSE06": 20.8}, {"member": "n = 1 (Hf30Eu2O63)", "r²SCAN+rVV10": 21.3, "r²SCAN": 22.0, "PBEsol": 22.7, "LDA": 21.5, "HSE06": 21.3}, {"member": "n = 2 (Hf28Eu4O62)", "r²SCAN+rVV10": 22.2, "r²SCAN": 22.6, "PBEsol": 23.8, "LDA": 22.7, "HSE06": 22.0}, {"member": "n = 3 (Hf26Eu6O61)", "note": "In every method the polar cell lies 34% of the way from the pure phase to the antipolar phase, so its piezoelectric constants can be far from an undistorted one's. Of two searches for the stress-free polar phase, before any neutral vacancy was added, the less distorted cell was kept, which lay 34% of the way to another phase or variant. The other, at 36%, was 34 meV per formula unit lower in r²SCAN+rVV10.", "r²SCAN+rVV10": 25.1, "r²SCAN": 30.1, "PBEsol": 26.0, "LDA": 24.4, "HSE06": 25.5}], "agreement": {"margin": 0.2, "all methods": {"on_each_member's_sign": {"agree": 4, "disagree": 0}, "on_each_pair's_order": {"agree": 6, "disagree": 0}}, "r²SCAN against r²SCAN+rVV10": {"on_each_member's_sign": {"agree": 4, "disagree": 0}, "on_each_pair's_order": {"agree": 6, "disagree": 0}, "mean_difference": 1.7, "mean_absolute_difference_as_percent_of_the_mean_size": 7.6, "mean_absolute_difference_in_changes_between_members_as_percent_of_their_mean_size": 102.2}, "PBEsol against r²SCAN+rVV10": {"on_each_member's_sign": {"agree": 4, "disagree": 0}, "on_each_pair's_order": {"agree": 6, "disagree": 0}, "mean_difference": 1.33, "mean_absolute_difference_as_percent_of_the_mean_size": 5.9, "mean_absolute_difference_in_changes_between_members_as_percent_of_their_mean_size": 15.6}, "LDA against r²SCAN+rVV10": {"on_each_member's_sign": {"agree": 4, "disagree": 0}, "on_each_pair's_order": {"agree": 6, "disagree": 0}, "mean_difference": 0.05, "mean_absolute_difference_as_percent_of_the_mean_size": 1.8, "mean_absolute_difference_in_changes_between_members_as_percent_of_their_mean_size": 26.7}, "HSE06 against r²SCAN+rVV10": {"on_each_member's_sign": {"agree": 4, "disagree": 0}, "on_each_pair's_order": {"agree": 6, "disagree": 0}, "mean_difference": 0.025, "mean_absolute_difference_as_percent_of_the_mean_size": 0.8, "mean_absolute_difference_in_changes_between_members_as_percent_of_their_mean_size": 14.1}}}, {"quantity": "the polar phase's e33, in C/m²", "methods_and_checks": ["DFT, for one domain at 0 K, from structures that the learned potential PET-MAD proposed. Each functional has its own relaxations. Signs are for an axis along the polarisation, as counted from the fluorite structure. This quantity wasn't checked against measurements in HfO2 or ZrO2."], "members": [{"member": "n = 0 (Hf32O64)", "r²SCAN+rVV10": -1.4, "r²SCAN": -1.27, "PBEsol": -1.34, "LDA": -1.47, "HSE06": -1.3}, {"member": "n = 1 (Hf30Eu2O63)", "r²SCAN+rVV10": -1.45, "r²SCAN": -1.32, "PBEsol": -1.35, "LDA": -1.5, "HSE06": -1.3}, {"member": "n = 2 (Hf28Eu4O62)", "r²SCAN": -0.83, "PBEsol": -0.75, "LDA": -0.92, "HSE06": -0.78}, {"member": "n = 3 (Hf26Eu6O61)", "note": "In every method the polar cell lies 34% of the way from the pure phase to the antipolar phase, so its piezoelectric constants can be far from an undistorted one's. Of two searches for the stress-free polar phase, before any neutral vacancy was added, the less distorted cell was kept, which lay 34% of the way to another phase or variant. The other, at 36%, was 34 meV per formula unit lower in r²SCAN+rVV10.", "r²SCAN": -1.75, "PBEsol": -1.11, "LDA": -1.31, "HSE06": -0.99}]}, {"quantity": "the polar phase's d33 with its plane clamped, in pm/V", "methods_and_checks": ["DFT, for one domain at 0 K, from structures that the learned potential PET-MAD proposed. Each functional has its own relaxations. Signs are for an axis along the polarisation, as counted from the fluorite structure. This quantity wasn't checked against measurements in HfO2 or ZrO2."], "members": [{"member": "n = 0 (Hf32O64)", "r²SCAN+rVV10": -3.42, "r²SCAN": -3.1, "PBEsol": -3.42, "LDA": -3.64, "HSE06": -3.11}, {"member": "n = 1 (Hf30Eu2O63)", "r²SCAN+rVV10": -3.83, "r²SCAN": -3.44, "PBEsol": -3.7, "LDA": -3.96, "HSE06": -3.33}, {"member": "n = 2 (Hf28Eu4O62)", "r²SCAN": -2.05, "PBEsol": -1.72, "LDA": -2.22, "HSE06": -1.87}, {"member": "n = 3 (Hf26Eu6O61)", "note": "In every method the polar cell lies 34% of the way from the pure phase to the antipolar phase, so its piezoelectric constants can be far from an undistorted one's. Of two searches for the stress-free polar phase, before any neutral vacancy was added, the less distorted cell was kept, which lay 34% of the way to another phase or variant. The other, at 36%, was 34 meV per formula unit lower in r²SCAN+rVV10.", "r²SCAN": -6.13, "PBEsol": -3.29, "LDA": -3.76, "HSE06": -2.74}]}, {"quantity": "the tetragonal phase's mean static permittivity", "methods_and_checks": ["DFT, for one domain at 0 K, from structures that the learned potential PET-MAD proposed. Each functional has its own relaxations. Against measurements, the static permittivity of stress-free cells in r²SCAN+rVV10 had errors of −31 to +145% (8 values) in HfO2 and its alloys and −11 to +27% (6 values) in ZrO2 and its alloys."], "members": [{"member": "n = 0 (Hf32O64)", "r²SCAN+rVV10": 79.6, "r²SCAN": 122.1, "PBEsol": 85.4, "LDA": 56.2, "HSE06": 81.3}, {"member": "n = 1 (Hf30Eu2O63)", "note": "In every method the tetragonal cell has distorted with the cell's own period, and only 34 to 65% of the Hf and Zr that could have eight bonds keep them. That can halve its permittivity. In r²SCAN+rVV10 the tetragonal cell would deform if it were wholly free, so its permittivity is only that of a held cell. The other methods weren't tested for that.", "PBEsol": 54.8, "LDA": 37.9, "HSE06": 34.8}, {"member": "n = 2 (Hf28Eu4O62)", "note": "In every method the tetragonal cell has distorted with the cell's own period, and only 33 to 52% of the Hf and Zr that could have eight bonds keep them. That can halve its permittivity.", "r²SCAN+rVV10": 29.6, "r²SCAN": 30.6, "PBEsol": 31.4, "LDA": 34.3, "HSE06": 29.4}, {"member": "n = 3 (Hf26Eu6O61)", "note": "In r²SCAN+rVV10 it's nearer to the cubic phase than to the tetragonal one. In every method the tetragonal cell has distorted with the cell's own period, and only 18 to 31% of the Hf and Zr that could have eight bonds keep them. That can halve its permittivity. The tetragonal phase's atoms moved further after its cell was relaxed, which leaves a stress of 0.4 GPa in r²SCAN+rVV10.", "r²SCAN+rVV10": 25.3, "PBEsol": 27.1, "LDA": 24.8, "HSE06": 25.4}]}, {"quantity": "the monoclinic phase's mean static permittivity", "methods_and_checks": ["DFT, for one domain at 0 K, from structures that the learned potential PET-MAD proposed. Each functional has its own relaxations. Against measurements, the static permittivity of stress-free cells in r²SCAN+rVV10 had errors of −31 to +145% (8 values) in HfO2 and its alloys and −11 to +27% (6 values) in ZrO2 and its alloys."], "members": [{"member": "n = 0 (Hf32O64)", "r²SCAN+rVV10": 17.3, "r²SCAN": 17.6, "PBEsol": 18.2, "LDA": 17.5, "HSE06": 17.0}, {"member": "n = 1 (Hf30Eu2O63)", "r²SCAN+rVV10": 17.2, "r²SCAN": 17.6, "PBEsol": 18.1, "LDA": 17.3, "HSE06": 17.0}, {"member": "n = 2 (Hf28Eu4O62)", "r²SCAN+rVV10": 17.4, "r²SCAN": 17.9, "PBEsol": 18.4, "LDA": 17.5, "HSE06": 17.2}, {"member": "n = 3 (Hf26Eu6O61)", "r²SCAN+rVV10": 17.2, "r²SCAN": 17.6, "PBEsol": 18.0, "LDA": 17.1, "HSE06": 17.0}], "agreement": {"margin": 0.2, "all methods": {"on_each_member's_sign": {"agree": 4, "disagree": 0}, "on_each_pair's_order": {"agree": 0, "disagree": 0, "too_close_to_tell": 6}}, "r²SCAN against r²SCAN+rVV10": {"on_each_member's_sign": {"agree": 4, "disagree": 0}, "on_each_pair's_order": {"agree": 0, "disagree": 0, "too_close_to_tell": 6}, "mean_difference": 0.4, "mean_absolute_difference_as_percent_of_the_mean_size": 2.3, "mean_absolute_difference_in_changes_between_members_as_percent_of_their_mean_size": null}, "PBEsol against r²SCAN+rVV10": {"on_each_member's_sign": {"agree": 4, "disagree": 0}, "on_each_pair's_order": {"agree": 0, "disagree": 0, "too_close_to_tell": 6}, "mean_difference": 0.9, "mean_absolute_difference_as_percent_of_the_mean_size": 5.2, "mean_absolute_difference_in_changes_between_members_as_percent_of_their_mean_size": null}, "LDA against r²SCAN+rVV10": {"on_each_member's_sign": {"agree": 4, "disagree": 0}, "on_each_pair's_order": {"agree": 0, "disagree": 0, "too_close_to_tell": 6}, "mean_difference": 0.075, "mean_absolute_difference_as_percent_of_the_mean_size": 0.7, "mean_absolute_difference_in_changes_between_members_as_percent_of_their_mean_size": null}, "HSE06 against r²SCAN+rVV10": {"on_each_member's_sign": {"agree": 4, "disagree": 0}, "on_each_pair's_order": {"agree": 0, "disagree": 0, "too_close_to_tell": 6}, "mean_difference": -0.225, "mean_absolute_difference_as_percent_of_the_mean_size": 1.3, "mean_absolute_difference_in_changes_between_members_as_percent_of_their_mean_size": null}}}]}